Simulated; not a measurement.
{"formula": "Ti3GaC", "space_group": "Cmcm", "property": "electric field gradients and quadrupole couplings", "method": {"name": "r²SCAN", "program": "dft", "known_error": "In our tests on 74 crystals, 83 quadrupole couplings of various elements lay typically 10% from the measured ones, and within 25% four times in five, though small ones can be far off."}, "notes": ["The gradients are for atoms at rest. Vzz is the tensor's principal value of largest size. A coupling is the size of eQVzz/h, for the isotope's tabulated quadrupole moment Q (Stone, IAEA, INDC(NDS)-0833, 2021). A site's number counts its element's sites in the structure's order."], "caution": "Some of these results are doubtful; see the notes after them.", "values": {"sites": {"Ti1": {"Vzz_1e21_V_per_m2": 7.65, "asymmetry": 0.83, "isotope": "49Ti", "quadrupole_coupling_size_MHz": 45.7, "highest_NQR_line_MHz": 9.07}, "Ti2": {"Vzz_1e21_V_per_m2": 4.52, "asymmetry": 0.28, "isotope": "49Ti", "quadrupole_coupling_size_MHz": 27.0, "highest_NQR_line_MHz": 5.74}, "Ga": {"Vzz_1e21_V_per_m2": 9.0, "asymmetry": 0.6, "Vzz_axis": "along a", "isotope": "69Ga", "quadrupole_coupling_size_MHz": 37.2, "highest_NQR_line_MHz": 19.7}, "C": {"Vzz_1e21_V_per_m2": 0.28, "asymmetry": 0.34}}}, "structure": {"cell": {"a": 3.132, "b": 10.676, "c": 8.406}, "sites": [["Ti", "4c", 0, 0.0394, 0.25], ["Ti", "8f", 0, 0.3723, 0.0406], ["Ga", "4c", 0, 0.7489, 0.25], ["C", "4a", 0, 0, 0]], "relaxed_in": "r²SCAN", "starting_structure": "a calculated one from the Open Quantum Materials Database"}, "ground_state": {"method": "r²SCAN", "program": "dft", "energy_above_hull_meV_per_atom": 0, "magnetic_order": "none"}, "notes_on_the_results": {"notes": ["By Löwdin's projections, Ga's p orbital along the axis of Vzz holds 0.78 electrons, and the two across it 1.01 each on average. These counts move charge from anions to cations, so they compare only between sites with like neighbours, and to about 0.03 electron. In our tests such counts followed large changes of a gradient, but not always those of about 10%.", "At Ti1, Ti2 and C, a coarser mesh of k-points may change the gradient by up to a quarter, or by 0.04 × 10²¹ V/m² where it is small.", "Where the asymmetry is near 1, Vzz's sign and axis say little."]}, "run_times": {"this_property": ["r²SCAN single point with electric field gradients, 2 runs (10 atoms): 11 s (1,280 k-points) and 13 s (3,024 k-points) on 16 vCPUs (AMD EPYC).", "r²SCAN single point (10 atoms, 648 k-points): 16 s on 4 vCPUs (AMD EPYC).", "Together these used 7.5 vCPU-minutes."]}}